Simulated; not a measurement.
{"subject": "A step of wet etching: the Al–N bond of AlCl₂(H₂O)–NHAl(OH)₂(H₂O), attacked in water by HF₂⁻, with 3 further water molecules", "context": "The cluster is a free molecule that stands for one site of AlN, with no lattice to hold it. A metal starts with at most four neighbours here, fewer than it has in many solids, and so may react far more easily than its film. Its levels include its uptake of water, which is taken to be fast, so they aren't like for like with a nonmetal's. It can take up only the case's own few waters, which it shares with any second metal, so it may still have too few. The etchant is met in buffered and dilute HF. Clusters and etchants are crossed systematically, so this needn't be a workable etch, and one step's rate isn't a film's etch rate.", "cluster_smiles": "[OH][Al]([OH])(<-[OH2])[NH:2][Al:1](<-[OH2])([Cl])[Cl]", "etchant_smiles": "[F-:3].F", "numbered_atoms": "1 is the centre, 2 leaves it, and 3 or an atom like it attacks. Protons on N, O, S and halogens are free to move, so the names are of the starting forms.", "total_charge": -1, "method": {"search": "A learned potential (OrbMol-v2), with a correction for the solvent that we fitted to DFT, searched at random for the complexes, intermediates and saddles, with protons passing directly or by way of the other molecules. It kept only paths on which the named etchant breaks the named bond, though a water may bind the centre too, and which leave the cluster's other bonds whole. So an attack by another of the molecules, on another bond or on a capping group may be faster. It also left out structures with a further bridge to a metal, which can be much lower. Most of that search ran on a quicker network that we taught to copy the potential, which then refined the lowest. A second search tried more of the waters on each metal, and other ways of sharing them and their protons, at the minima and saddles of the likelier paths, and a third did so again at those that then seemed to decide the barrier. DFT converged those that seemed clearly lower, and ωB97M-V chose among them. B3LYP-D4 binds each of a metal's ligands about 10 kJ/mol more weakly than ωB97M-V. That, and its liking for H₃O⁺, were then allowed for in choosing those forms, the paths and the side wells. All structures are closed shells, so no path by way of radicals, or of the solid's own electrons and holes, was searched.", "structures_and_vibrations": "B3LYP-D4 in PySCF, in a C-PCM continuum of water with SMD's radii (but at least 2 Å for metals), then converged the lowest candidates, followed each saddle downhill to both its ends by relaxations in short steps, and gave the vibrations, by differences of its forces. Its basis is def2-SVP on H to F, and def2-TZVP on heavier atoms without the main groups' f functions, with diffuse functions on N, chalcogens and halogens. Every structure, vibration and energy here is from DFT or beyond. ", "energies": "Final energies are single points by PySCF, in the def2-TZVPD basis with density fitting, in SMD's continuum of water at 25 °C, with SMD18's radii for Br and I and at least 2 Å for each metal. Elements past Kr have def2's scalar-relativistic core potentials, and there is no other relativity, no spin–orbit coupling and no counterpoise correction. The second continuum is C-PCM, with 1.2 times the van der Waals radii (1.32 Å for H, and at least 2.4 Å for metals) and no surface tensions. The values in a vacuum are on the same structures. There most ions with two or more negative charges don't bind their last electrons, which only the basis holds in. CCSD(T) is a composite estimate of its basis limit in a vacuum, with ωB97M-V's solvation energy added: Hartree–Fock in quadruple zeta, MP2's correlation extrapolated from triple and quadruple zeta (both by PySCF), and Psi4's DLPNO-CCSD(T) less its local MP2 in triple zeta, with its normal cut-offs, but for a tight one on pairs and looser ones on triples. The bases are jun-cc-pV(n+d)Z for H, B to F and Al to Cl, cc-pwCVnZ for the d block, and aug-cc-pwCVnZ less its highest diffuse shell for the heavier p block, with core potentials from Cu on. The d block's outer cores and the heavier p block's d shells are correlated, and other cores are frozen. On 14 small reactions of ours, the local approximation was 0.014 eV (0.6% of their mean size) from canonical CCSD(T) on average, and at most 0.04 eV (3%), and bound every complex a little too weakly.", "charges_and_bond_orders": "Charges, Wiberg's bond orders (both in intrinsic atomic orbitals) and frontier levels are ωB97M-V's in SMD. Atoms are numbered by their lines in that point's own structure, and angles are in degrees.", "free_energies": "A free energy adds to each method's energy the zero-point and thermal terms of a rigid rotor and harmonic oscillator, with Grimme's free-rotor entropy for soft modes, at 1 mol/L. Each state is the lowest arrangement that was found for it, with no symmetry number or entropy of conformers, so values are for one bond. Changes of conformer and of hydrogen bonds, the moves of protons away from an intermediate's centre or within the reactants' and products' complexes, and a metal's uptake of water are all taken to be fast.", "barriers_and_rates": "The barrier is the largest rise in free energy along the path, from the separate reactants, their complex, or any intermediate that is reached before that rise's top. B3LYP-D4, with estimated thermal terms, judges which minima off the path are so reached. But where such a minimum seemed deep enough to raise the barrier, and its way in lay within about 30 kJ/mol of that top, ωB97M-V at 25 °C settles it for all methods. Every method's barrier is along the path that is lowest by ωB97M-V, which needn't be its own lowest. Rates are Eyring's, with no tunnelling or recrossing. The continuum is that of pure water at 25 °C at every temperature, which is a rough stand-in for a hot or concentrated bath, and its own entropy is counted in the energy. Bringing molecules together costs a gas's entropy here, so a barrier from the separate reactants probably grows too fast with temperature, by roughly 15 kJ/mol in 100 K, and these rates give no reliable activation energy."}, "known_errors": "These calculations missed their check against measurements, in every method. On 31 measured rates of molecules in water, ωB97M-V's barriers are 13 kJ/mol (17%) off on average, which is over a hundredfold in rate. It orders 49 of 53 clearly different pairs of molecules' rates rightly, but its differences are about as far off as the measured ones are large. Against 19 etch rates of Si, Ge and their compounds, each taken as one site's barrier, it's 27 kJ/mol (30%) off, and orders only 16 of 21 clear pairs rightly, so it doesn't predict selectivities. Its 22 activation energies are 30 kJ/mol (51%) too low on average. No molecule tested an oxidation, fluoride's attack on Si, or any bond of Si or Ge but Si–O, and nothing tested HfO₂, ZrO₂, a low-k film or any III–V compound but AlN. For metals, ωB97M-V's barriers are 15 kJ/mol (29%) too low on average for eight exchanges on dissolved Al and Ga. Against nine etch rates of metals' oxides they are 44 (54%) too low, and order only 8 of 14 clear pairs rightly. In our own tests, three new searches in place of the one, with an earlier and less thorough way of following them up, moved 102 barriers by 4 kJ/mol (6%) on average, 13 of them by over 10, and by at most 26. Converging and vibrating the structures again in a triple-zeta basis on every atom moved 21 smaller cases' barriers by 1.2 kJ/mol (1.4%) on average, and by at most 4. The forces leave out the grid's response. Adding it, on a finer grid, moved 34 structures' free energies by 0.3 kJ/mol on average (0.4% of a typical barrier), and by at most 3.", "separate_reactants": {"about": "The zero of every level is the cluster alone at 1 mol/L, and the etchant together with its waters at 1 mol/L, each in the continuum. The cluster's form has NH₂(Al)(Al) and OH(Al) in place of the named form's NH(Al)(Al) and OH₂(Al), since none was found that is clearly lower by ωB97M-V. Its metal has taken up no more water there, so the other levels include any that it then binds. The etchant's waters are arranged as in a further search, for forms with fewer hydrogen bonds, whose softer vibrations lower the free energy. ", "cluster": {"centre": "Al6", "centre's_charge": 1.25, "centre's_neighbours": [{"atoms": "Al6–N5", "group": "NH₂(Al), which leaves", "length_ang": 1.907, "bond_order": 0.47, "charge": -1.07, "hydrogen_bonds_accepted": 0}, {"atoms": "Al6–O7", "group": "OH", "length_ang": 1.756, "bond_order": 0.56, "charge": -0.91, "hydrogen_bonds_accepted": 1, "angle_from_the_leaving_atom": 103}, {"atoms": "Al6–Cl8", "group": "Cl", "length_ang": 2.163, "bond_order": 0.81, "charge": -0.47, "hydrogen_bonds_accepted": 0, "angle_from_the_leaving_atom": 110}, {"atoms": "Al6–Cl9", "group": "Cl", "length_ang": 2.163, "bond_order": 0.79, "charge": -0.47, "hydrogen_bonds_accepted": 0, "angle_from_the_leaving_atom": 108}], "highest_filled_eV": -10.678, "lowest_empty_eV": 0.394}, "etchant_with_its_waters": {"molecules": "HF₂⁻ + 3 H₂O", "highest_filled_eV": -11.33, "imaginary_modes_counted_as_real_per_cm": ["52i"]}}, "mechanism": "binding first: the metal takes a new group, beside its waters or in place of one, and the bond breaks afterwards", "lowest_path_found": [{"point": "the reactants' complex", "molecules": "Al₂H₁₂NO₆Cl₂⁺ + 2 F⁻ + H₂O", "free_energy_at_25_C_kJ_per_mol": {"ωB97M-V": -9.8, "PBE0-D3(BJ)": -5.1, "r²SCAN-D4": -19.5, "LC-ωPBE-D3(BJ)": -5.6, "ωB97M-V in C-PCM": -29.2}, "energy_without_thermal_terms_by_ωB97M-V_kJ_per_mol": -107.7, "centre": "Al6", "centre's_charge": 1.19, "centre's_neighbours": [{"atoms": "Al6–N5", "group": "NH₂(Al), which leaves", "length_ang": 1.981, "bond_order": 0.42, "charge": -1.03, "hydrogen_bonds_accepted": 0}, {"atoms": "Al6–O7", "group": "OH₂", "length_ang": 1.941, "bond_order": 0.36, "charge": -0.75, "hydrogen_bonds_accepted": 0, "angle_from_the_leaving_atom": 92}, {"atoms": "Al6–Cl8", "group": "Cl", "length_ang": 2.319, "bond_order": 0.62, "charge": -0.57, "hydrogen_bonds_accepted": 0, "angle_from_the_leaving_atom": 94}, {"atoms": "Al6–Cl9", "group": "Cl", "length_ang": 2.324, "bond_order": 0.61, "charge": -0.57, "hydrogen_bonds_accepted": 0, "angle_from_the_leaving_atom": 92}, {"atoms": "Al6–O12", "group": "OH₂", "length_ang": 1.958, "bond_order": 0.35, "charge": -0.75, "hydrogen_bonds_accepted": 0, "angle_from_the_leaving_atom": 95}, {"atoms": "Al6–O14", "group": "OH₂", "length_ang": 2.011, "bond_order": 0.31, "charge": -0.69, "hydrogen_bonds_accepted": 0, "angle_from_the_leaving_atom": 177}]}, {"point": "saddle 1", "what": "Between the two ends of its descents, Al6–F11 forms.", "unstable_mode_per_cm": "130i", "that_mode_mostly_changes": ["Al6–F11"], "free_energy_at_25_C_kJ_per_mol": {"ωB97M-V": 10.9, "PBE0-D3(BJ)": 21.6, "r²SCAN-D4": 0.4, "LC-ωPBE-D3(BJ)": 18.2, "ωB97M-V in C-PCM": -7.3}, "energy_without_thermal_terms_by_ωB97M-V_kJ_per_mol": -91.3, "centre": "Al6", "centre's_charge": 1.2, "centre's_neighbours": [{"atoms": "Al6–N5", "group": "NH₂(Al), which leaves", "length_ang": 1.884, "bond_order": 0.5, "charge": -1.04, "hydrogen_bonds_accepted": 0}, {"atoms": "Al6–Cl8", "group": "Cl", "length_ang": 2.225, "bond_order": 0.7, "charge": -0.53, "hydrogen_bonds_accepted": 0, "angle_from_the_leaving_atom": 101}, {"atoms": "Al6–Cl9", "group": "Cl", "length_ang": 2.182, "bond_order": 0.78, "charge": -0.48, "hydrogen_bonds_accepted": 0, "angle_from_the_leaving_atom": 115}, {"atoms": "Al6–F11", "group": "F", "length_ang": 2.606, "bond_order": 0.13, "charge": -0.69, "hydrogen_bonds_accepted": 1, "angle_from_the_leaving_atom": 77}, {"atoms": "Al6–O13", "group": "OH", "length_ang": 1.767, "bond_order": 0.56, "charge": -0.95, "hydrogen_bonds_accepted": 1, "angle_from_the_leaving_atom": 116}]}, {"point": "intermediate 1", "what": "an intermediate with the bond whole, and a new group other than water on the metal", "molecules": "Al₂H₁₀NO₅Cl₂F + F⁻ + 2 H₂O", "free_energy_at_25_C_kJ_per_mol": {"ωB97M-V": -32.9, "PBE0-D3(BJ)": -24.9, "r²SCAN-D4": -39.7, "LC-ωPBE-D3(BJ)": -21.4, "ωB97M-V in C-PCM": -54.9}, "energy_without_thermal_terms_by_ωB97M-V_kJ_per_mol": -130.4, "centre": "Al6", "centre's_charge": 1.23, "centre's_neighbours": [{"atoms": "Al6–N5", "group": "NH₂(Al), which leaves", "length_ang": 2.015, "bond_order": 0.39, "charge": -1.04, "hydrogen_bonds_accepted": 0}, {"atoms": "Al6–O7", "group": "OH₂", "length_ang": 1.954, "bond_order": 0.35, "charge": -0.72, "hydrogen_bonds_accepted": 0, "angle_from_the_leaving_atom": 89}, {"atoms": "Al6–Cl8", "group": "Cl", "length_ang": 2.376, "bond_order": 0.56, "charge": -0.61, "hydrogen_bonds_accepted": 0, "angle_from_the_leaving_atom": 88}, {"atoms": "Al6–Cl9", "group": "Cl", "length_ang": 2.369, "bond_order": 0.59, "charge": -0.59, "hydrogen_bonds_accepted": 0, "angle_from_the_leaving_atom": 175}, {"atoms": "Al6–F11", "group": "F", "length_ang": 1.799, "bond_order": 0.41, "charge": -0.65, "hydrogen_bonds_accepted": 1, "angle_from_the_leaving_atom": 93}, {"atoms": "Al6–O12", "group": "OH₂", "length_ang": 1.949, "bond_order": 0.35, "charge": -0.72, "hydrogen_bonds_accepted": 0, "angle_from_the_leaving_atom": 92}]}, {"point": "saddle 2", "what": "Between the two ends of its descents, Al6–F11 forms, H17 moves from O12 to O4 and H27 moves from F11 to O12.", "unstable_mode_per_cm": "107i", "that_mode_mostly_changes": ["Al6–F11"], "free_energy_at_25_C_kJ_per_mol": {"ωB97M-V": -5.4, "PBE0-D3(BJ)": -7.9, "r²SCAN-D4": -17.6, "LC-ωPBE-D3(BJ)": 4.5, "ωB97M-V in C-PCM": -22.3}, "energy_without_thermal_terms_by_ωB97M-V_kJ_per_mol": -93.5, "centre": "Al6", "centre's_charge": 1.25, "centre's_neighbours": [{"atoms": "Al6–N5", "group": "NH₂(Al), which leaves", "length_ang": 1.891, "bond_order": 0.49, "charge": -1.06, "hydrogen_bonds_accepted": 0}, {"atoms": "Al6–Cl8", "group": "Cl", "length_ang": 2.168, "bond_order": 0.8, "charge": -0.47, "hydrogen_bonds_accepted": 0, "angle_from_the_leaving_atom": 115}, {"atoms": "Al6–Cl9", "group": "Cl", "length_ang": 2.22, "bond_order": 0.7, "charge": -0.5, "hydrogen_bonds_accepted": 1, "angle_from_the_leaving_atom": 102}, {"atoms": "Al6–F10", "group": "F", "length_ang": 1.706, "bond_order": 0.52, "charge": -0.63, "hydrogen_bonds_accepted": 1, "angle_from_the_leaving_atom": 118}, {"atoms": "Al6–F11", "group": "FH", "length_ang": 2.599, "bond_order": 0.12, "charge": -0.57, "hydrogen_bonds_accepted": 0, "angle_from_the_leaving_atom": 76}], "other_changing_bonds": [{"atoms": "F11–H27", "length_ang": 1.066, "bond_order": 0.48}, {"atoms": "O12–H27", "length_ang": 1.308, "bond_order": 0.34}]}, {"point": "intermediate 2", "what": "an intermediate with the bond whole, and a new group other than water on the metal", "molecules": "Al₂H₆NO₃Cl₂F₂⁻ + 4 H₂O", "free_energy_at_25_C_kJ_per_mol": {"ωB97M-V": -59.5, "PBE0-D3(BJ)": -60.0, "r²SCAN-D4": -69.2, "LC-ωPBE-D3(BJ)": -45.4, "ωB97M-V in C-PCM": -78.5}, "energy_without_thermal_terms_by_ωB97M-V_kJ_per_mol": -153.8, "centre": "Al6", "centre's_charge": 1.33, "centre's_neighbours": [{"atoms": "Al6–N5", "group": "NH₂(Al), which leaves", "length_ang": 1.929, "bond_order": 0.45, "charge": -1.06, "hydrogen_bonds_accepted": 0}, {"atoms": "Al6–Cl8", "group": "Cl", "length_ang": 2.403, "bond_order": 0.54, "charge": -0.57, "hydrogen_bonds_accepted": 1, "angle_from_the_leaving_atom": 90}, {"atoms": "Al6–Cl9", "group": "Cl", "length_ang": 2.408, "bond_order": 0.53, "charge": -0.57, "hydrogen_bonds_accepted": 1, "angle_from_the_leaving_atom": 89}, {"atoms": "Al6–F10", "group": "F", "length_ang": 1.727, "bond_order": 0.49, "charge": -0.64, "hydrogen_bonds_accepted": 1, "angle_from_the_leaving_atom": 123}, {"atoms": "Al6–F11", "group": "F", "length_ang": 1.716, "bond_order": 0.53, "charge": -0.67, "hydrogen_bonds_accepted": 0, "angle_from_the_leaving_atom": 118}]}, {"point": "saddle 3", "what": "Between the two ends of its descents, Al6–N5 breaks.", "unstable_mode_per_cm": "80i", "that_mode_mostly_changes": ["N5–Al6"], "free_energy_at_25_C_kJ_per_mol": {"ωB97M-V": -15.9, "PBE0-D3(BJ)": 3.8, "r²SCAN-D4": -20.6, "LC-ωPBE-D3(BJ)": 5.7, "ωB97M-V in C-PCM": -42.5}, "energy_without_thermal_terms_by_ωB97M-V_kJ_per_mol": -110.4, "centre": "Al6", "centre's_charge": 1.25, "centre's_neighbours": [{"atoms": "Al6–N5", "group": "NH₂(Al), which leaves", "length_ang": 3.235, "bond_order": 0.06, "charge": -1.09, "hydrogen_bonds_accepted": 0}, {"atoms": "Al6–Cl8", "group": "Cl", "length_ang": 2.23, "bond_order": 0.7, "charge": -0.53, "hydrogen_bonds_accepted": 0, "angle_from_the_leaving_atom": 176}, {"atoms": "Al6–Cl9", "group": "Cl", "length_ang": 2.303, "bond_order": 0.64, "charge": -0.57, "hydrogen_bonds_accepted": 0, "angle_from_the_leaving_atom": 79}, {"atoms": "Al6–F10", "group": "F", "length_ang": 1.764, "bond_order": 0.45, "charge": -0.65, "hydrogen_bonds_accepted": 1, "angle_from_the_leaving_atom": 71}, {"atoms": "Al6–F11", "group": "F", "length_ang": 1.75, "bond_order": 0.46, "charge": -0.64, "hydrogen_bonds_accepted": 1, "angle_from_the_leaving_atom": 75}, {"atoms": "Al6–O12", "group": "OH₂", "length_ang": 1.97, "bond_order": 0.34, "charge": -0.74, "hydrogen_bonds_accepted": 0, "angle_from_the_leaving_atom": 90}]}, {"point": "the products' complex", "molecules": "AlH₄O₂Cl₂F₂⁻ + AlH₆NO₃ + 2 H₂O", "free_energy_at_25_C_kJ_per_mol": {"ωB97M-V": -103.9, "PBE0-D3(BJ)": -88.0, "r²SCAN-D4": -107.3, "LC-ωPBE-D3(BJ)": -86.9, "ωB97M-V in C-PCM": -134.4}, "energy_without_thermal_terms_by_ωB97M-V_kJ_per_mol": -194.5, "centre": "Al6", "centre's_charge": 1.26, "centre's_neighbours": [{"atoms": "Al6–N5", "group": "NH₃(Al), which leaves", "length_ang": 4.589, "bond_order": 0, "charge": -0.84, "hydrogen_bonds_accepted": 0}, {"atoms": "Al6–O7", "group": "OH₂", "length_ang": 1.989, "bond_order": 0.32, "charge": -0.72, "hydrogen_bonds_accepted": 0}, {"atoms": "Al6–Cl8", "group": "Cl", "length_ang": 2.446, "bond_order": 0.5, "charge": -0.6, "hydrogen_bonds_accepted": 1}, {"atoms": "Al6–Cl9", "group": "Cl", "length_ang": 2.349, "bond_order": 0.59, "charge": -0.6, "hydrogen_bonds_accepted": 0}, {"atoms": "Al6–F10", "group": "F", "length_ang": 1.801, "bond_order": 0.41, "charge": -0.66, "hydrogen_bonds_accepted": 1}, {"atoms": "Al6–F11", "group": "F", "length_ang": 1.763, "bond_order": 0.47, "charge": -0.7, "hydrogen_bonds_accepted": 0}, {"atoms": "Al6–O12", "group": "OH₂", "length_ang": 1.922, "bond_order": 0.36, "charge": -0.74, "hydrogen_bonds_accepted": 0}]}], "barrier": {"at_25_C_kJ_per_mol": {"ωB97M-V": 43.7, "PBE0-D3(BJ)": 63.9, "r²SCAN-D4": 48.6, "LC-ωPBE-D3(BJ)": 51.1, "ωB97M-V in C-PCM": 36.0}, "range_over_the_methods_kJ_per_mol": 27.9, "that_range_as_percent_of_ωB97M-V's_barrier": 64, "by_ωB97M-V_it_runs": "from intermediate 2 to saddle 3", "its_parts_by_ωB97M-V_kJ_per_mol": {"energy_in_a_vacuum": 72.0, "the_continuum": -28.7, "zero_point_energy": -2.0, "thermal_enthalpy": -0.9, "minus_T_times_entropy": 3.3}, "the_same_rise_by_the_structures'_B3LYP-D4_kJ_per_mol": 64.4}, "rates": [{"celsius": 25, "barrier_by_ωB97M-V_kJ_per_mol": 43.7, "log10_of_the_rate_per_second_with_1_mol_per_L_of_etchant": {"ωB97M-V": 5.1, "PBE0-D3(BJ)": 1.6, "r²SCAN-D4": 4.3, "LC-ωPBE-D3(BJ)": 3.8, "ωB97M-V in C-PCM": 6.5}}, {"celsius": 80, "barrier_by_ωB97M-V_kJ_per_mol": 44.0, "log10_of_the_rate_per_second_with_1_mol_per_L_of_etchant": {"ωB97M-V": 6.4, "PBE0-D3(BJ)": 3.4, "r²SCAN-D4": 5.6, "LC-ωPBE-D3(BJ)": 5.3, "ωB97M-V in C-PCM": 7.5}}], "net_reaction": {"about": "That bond's reaction with the neutral reagent, between separate molecules in the continuum with no explicit water, each at 1 mol/L but for water, which is pure. The form of [OH][Al]([OH])(<-[OH2])[NH][Al](<-[OH2])([Cl])[Cl] that is used has NH₂(Al)(Al) and OH(Al) in place of the named form's NH(Al)(Al) and OH₂(Al), since none was found that is clearly lower by ωB97M-V. The form of [NH2][Al]([OH])([OH])<-[OH2] that is used has NH₃(Al) and OH(Al) in place of the named form's NH₂(Al) and OH₂(Al), since none was found that is clearly lower by ωB97M-V. Against eight measured equilibria, ωB97M-V's net reactions are 28 kJ/mol (109%) too favourable for the four in which HF replaces a borate's OH, and 6 (47%) off on average for the rest. Against the NBS tables (Wagman et al., J. Phys. Chem. Ref. Data 11, Suppl. 2, 1982), ωB97M-V in SMD hydrates a lone HF 14 kJ/mol (43%) too weakly, and a water 4 kJ/mol (16%) too strongly, which by itself makes the side with HF too high.", "smiles": "F + [OH][Al]([OH])(<-[OH2])[NH][Al](<-[OH2])([Cl])[Cl] >> [NH2][Al]([OH])([OH])<-[OH2] + [OH2]->[Al]([F])([Cl])[Cl]", "free_energy_at_25_C_kJ_per_mol": {"ωB97M-V": -78.8, "PBE0-D3(BJ)": -70.2, "r²SCAN-D4": -78.7, "LC-ωPBE-D3(BJ)": -73.9, "CCSD(T)": -82.7, "ωB97M-V in C-PCM": -68.4}, "energy_without_thermal_terms_by_ωB97M-V_kJ_per_mol": -64.0}, "starts_in_the_search": 11111, "series": ["MCl₂(H₂O)–NHM(OH)₂(H₂O), in which what changes is the element M", "AlCl₂(H₂O)–NHAl(OH)₂(H₂O) with each etchant"], "structures_ang": {"the separate cluster": ["O -1.028 2.633 0.180", "Al -0.189 1.245 -0.426", "O 0.377 1.184 -2.060", "O 1.226 1.068 0.761", "N -1.105 -0.417 -0.158", "Al -0.098 -1.999 0.186", "O 1.211 -1.407 1.197", "Cl -1.338 -3.459 1.192", "Cl 0.607 -2.786 -1.702", "H -1.687 3.067 -0.378", "H 0.851 1.942 -2.426", "H -1.715 -0.580 -0.970", "H 1.270 1.646 1.541", "H -1.755 -0.280 0.627", "H 1.995 -1.943 1.383", "H 1.378 0.087 1.054"], "the reactants' complex": ["O 0.661 -2.078 0.470", "Al -0.074 -1.016 1.745", "O -1.815 -1.283 1.750", "O 0.803 -1.230 3.231", "N 0.109 0.772 1.157", "Al -0.864 1.426 -0.439", "O 0.396 0.574 -1.643", "Cl 0.373 3.381 -0.602", "Cl -2.560 2.354 0.851", "F -0.455 -1.839 -1.812", "F 3.008 -1.827 0.110", "O -1.980 -0.172 -0.633", "O 2.946 0.516 -0.972", "O -1.821 2.002 -2.112", "H 0.221 -2.061 -0.439", "H -2.166 -2.169 1.911", "H 0.833 -2.106 3.636", "H -0.138 1.401 1.928", "H 1.106 0.951 0.994", "H 0.186 -0.386 -1.835", "H 3.027 -0.378 -0.527", "H 1.730 -1.990 0.311", "H -1.526 -0.897 -1.163", "H -2.165 -0.603 0.251", "H 1.370 0.607 -1.395", "H 3.159 1.167 -0.287", "H -1.574 2.893 -2.416", "H -2.793 1.991 -2.070"], "saddle 1": ["O -0.857 -1.979 -0.231", "Al -0.016 -0.365 -0.838", "O 0.791 1.384 -1.253", "O -0.658 0.528 0.801", "N 1.688 -0.997 0.025", "Al 1.963 -0.946 1.888", "O -1.779 0.244 -1.536", "Cl 3.036 0.991 2.116", "Cl 3.379 -2.426 2.641", "F -0.277 3.024 0.311", "F 0.338 -2.960 1.589", "O 0.403 -0.926 -2.508", "O 0.524 -0.644 2.867", "O -2.517 2.717 -0.957", "H -1.803 -1.924 -0.033", "H 0.435 2.165 -0.710", "H -3.260 2.764 -0.337", "H 2.436 -0.473 -0.439", "H 1.810 -1.960 -0.304", "H -2.115 1.167 -1.317", "H -1.817 0.154 -2.501", "H -0.366 -2.460 0.601", "H -0.551 1.521 0.808", "H 0.440 -1.885 -2.614", "H 0.012 -1.472 2.875", "H 0.780 1.641 -2.187", "H -0.312 0.169 1.669", "H -1.706 2.949 -0.424"], "intermediate 1": ["O 0.786 -1.042 1.614", "Al 1.117 -1.082 -0.204", "O 0.372 -2.530 -0.838", "O 2.832 -0.866 -0.448", "N 0.185 0.401 -0.885", "Al -1.476 1.130 -0.006", "O -2.543 0.202 -1.355", "Cl -1.267 3.052 -1.386", "Cl -3.522 1.962 0.850", "F 1.476 1.092 2.604", "F -1.586 -0.264 1.127", "O -0.439 2.109 1.323", "O -2.163 -2.357 -1.599", "O 3.452 1.543 0.814", "H -0.201 -0.910 1.675", "H 0.662 -3.399 -0.530", "H 3.434 -1.578 -0.194", "H -0.055 0.227 -1.866", "H 0.833 1.193 -0.934", "H -2.420 -0.802 -1.458", "H -3.493 0.361 -1.229", "H 1.160 -0.195 2.089", "H 0.338 1.709 1.845", "H -0.166 2.990 1.023", "H -1.207 -2.481 -1.334", "H -2.215 -2.638 -2.525", "H 3.338 0.705 0.311", "H 2.769 1.465 1.517"], "saddle 2": ["O -0.511 1.202 2.248", "Al -0.347 1.097 0.500", "O -0.855 2.529 -0.395", "O 1.333 0.857 0.066", "N -1.456 -0.363 -0.127", "Al -0.959 -2.186 -0.037", "O -0.232 2.495 -3.010", "Cl -2.229 -3.528 -1.172", "Cl -1.448 -2.688 2.069", "F 0.702 -2.572 -0.113", "F -0.290 -1.463 -2.442", "O 1.283 0.314 -2.497", "O 2.561 -1.254 1.478", "O 0.809 -0.746 3.570", "H -1.395 1.303 2.626", "H -1.757 2.850 -0.261", "H 1.415 0.508 -1.514", "H 0.786 1.115 -2.817", "H -1.671 -0.155 -1.109", "H -0.484 2.578 -2.048", "H 0.263 3.302 -3.215", "H -2.353 -0.266 0.365", "H 2.008 -1.855 0.943", "H 0.335 0.013 3.134", "H 0.218 -1.499 3.399", "H 2.016 -1.092 2.286", "H 0.423 -0.672 -2.488", "H 1.837 0.174 0.559"], "intermediate 2": ["O -0.606 1.293 2.191", "Al -0.508 1.036 0.464", "O -0.861 2.386 -0.589", "O 1.218 0.662 0.046", "N -1.651 -0.447 0.094", "Al -1.067 -2.247 -0.276", "O 0.467 2.847 -2.887", "Cl -1.464 -2.844 2.018", "Cl -0.678 -1.620 -2.568", "F 0.575 -2.763 -0.132", "F -2.254 -3.378 -0.782", "O 1.706 0.458 -2.470", "O 2.266 -1.271 1.384", "O 0.540 -0.844 3.465", "H -0.237 2.114 2.545", "H -1.744 2.780 -0.561", "H 1.699 -0.071 0.572", "H 1.017 -0.218 -2.654", "H -2.214 -0.161 -0.716", "H -0.077 2.721 -2.063", "H -0.172 2.853 -3.616", "H -2.313 -0.503 0.877", "H 1.746 -1.152 2.221", "H 0.144 -0.020 3.084", "H -0.078 -1.540 3.158", "H 1.773 -1.965 0.898", "H 1.299 1.315 -2.762", "H 1.476 0.579 -0.941"], "saddle 3": ["O 2.140 1.439 -1.343", "Al 0.902 0.356 -0.642", "O 1.508 -0.930 0.475", "O 0.830 1.569 0.951", "N -0.879 0.570 -0.943", "Al -2.013 -0.704 1.805", "O 1.058 -0.973 -2.157", "Cl -2.864 -1.450 3.727", "Cl -3.961 0.060 0.845", "F -1.480 0.949 2.109", "F -1.933 -2.051 0.690", "O -0.192 -1.254 2.317", "O -0.660 -2.884 -1.528", "O 1.712 3.844 -0.281", "H 2.465 1.239 -2.231", "H 1.728 -1.781 0.073", "H 0.963 2.519 0.722", "H 0.158 -0.766 3.079", "H -1.503 1.191 -0.438", "H 0.429 -1.740 -1.997", "H 0.851 -0.628 -3.039", "H -1.428 0.011 -1.590", "H -1.106 -2.574 -0.705", "H 1.051 4.334 -0.792", "H 1.947 3.055 -0.844", "H -0.233 -3.720 -1.285", "H 0.528 -1.159 1.572", "H -0.017 1.476 1.451"], "the products' complex": ["O 0.305 -1.763 1.410", "Al -0.772 -2.671 0.364", "O -1.935 -1.558 -0.343", "O -1.381 -4.101 1.145", "N 0.262 -3.148 -1.210", "Al 0.703 1.420 -1.230", "O -0.827 0.295 -1.818", "Cl 2.136 -0.514 -1.665", "Cl 2.531 2.691 -0.478", "F -0.457 2.737 -0.824", "F 0.866 1.916 -2.914", "O 0.402 0.711 0.530", "O 0.373 2.279 2.710", "O -0.395 4.413 1.192", "H 1.116 -2.173 1.741", "H -2.625 -1.181 0.219", "H -0.375 3.837 0.385", "H 0.466 -0.243 0.832", "H -0.319 -3.396 -2.017", "H -1.252 -0.401 -1.220", "H -0.682 -0.135 -2.674", "H 0.894 -3.939 -1.049", "H 0.135 3.134 2.268", "H -2.040 -4.637 0.684", "H 0.857 -2.345 -1.495", "H 1.266 2.417 3.061", "H 0.432 1.295 1.335", "H 0.316 5.058 1.059"]}, "run_times": ["search by a learned potential (OrbMol-v2) plus a model of solvation (28 atoms): 962 s on 32 vCPUs (AMD EPYC).", "convergence of saddles, with the descents to their ends, by B3LYP-D4 in C-PCM water, in PySCF, 6 runs (28 atoms): 441 to 947 s each on 16 vCPUs (AMD EPYC, Intel Xeon).", "relaxation of the lowest candidates by B3LYP-D4 in C-PCM water, in PySCF, 8 runs (28 atoms): 115 to 692 s each on 16 vCPUs (AMD EPYC, Intel Xeon).", "search by a learned potential (OrbMol-v2) plus a model of solvation, 10 runs (11 to 28 atoms): 48 to 1,607 s each on 16 vCPUs (AMD EPYC, Intel Xeon).", "vibrations by B3LYP-D4 in C-PCM water, in PySCF, 9 runs (28 atoms): 657 to 1,158 s each on 32 vCPUs (AMD EPYC, Intel Xeon).", "def2-TZVPD single points in PySCF, in four functionals in SMD water, and in ωB97M-V also in C-PCM and a vacuum, 14 runs (28 atoms): 650 to 1,107 s each on 8 vCPUs (AMD EPYC, Intel Xeon).", "relaxation of the lowest candidates by B3LYP-D4 in C-PCM water, in PySCF (16 atoms): 231 s on 8 vCPUs (AMD EPYC).", "vibrations by B3LYP-D4 in C-PCM water, in PySCF (16 atoms): 343 s on 16 vCPUs (AMD EPYC).", "relaxation of the lowest candidates by B3LYP-D4 in C-PCM water, in PySCF, 7 runs (2 to 12 atoms): 12 to 130 s each on 4 vCPUs (AMD EPYC, Intel Xeon).", "vibrations by B3LYP-D4 in C-PCM water, in PySCF, 6 runs (2 to 12 atoms): 7 to 189 s each on 4 vCPUs (AMD EPYC, Intel Xeon).", "def2-TZVPD single points in PySCF, in four functionals in SMD water, and in ωB97M-V also in C-PCM and a vacuum, 6 runs (2 to 16 atoms): 11 to 357 s each on 4 vCPUs (AMD EPYC, Intel Xeon).", "search by a learned potential (OrbMol-v2) plus a model of solvation, 2 runs (2 to 7 atoms): 11 to 130 s each on 4 vCPUs (AMD EPYC)."]}